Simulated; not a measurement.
{"formula": "MnGe2F6", "space_group": "C2/c", "property": "magnetic ordering temperature, exchange couplings and magnons", "method": {"name": "r²SCAN+U+rVV10 (U = 1.7 eV on Mn) fit to collinear orders' energies, with a classical Monte Carlo", "program": "The DFT code and UppASD 6.0.2", "known_error": "On oxides and fluorides with a U it was mostly too low, and came within a quarter of the measured ordering temperature for 7 of 9 in our first test but only 1 of 11 in a second, where it gave 0.1 to 2 times the measured one, and it was far too high for a ferromagnetic iodide."}, "notes": ["The couplings are from the energies of collinear orders, with the relaxed crystal held. 16 runs were made, in cells of up to 36 atoms. The k-meshes have 18 to 36 points.", "The magnons are from linear spin-wave theory without anisotropy.", "The Curie–Weiss temperature is much rougher than an ordering temperature, and can have the wrong sign where couplings compete.", "A coupling's neighbours are the number of such pairs that an atom of its first site has, on average.", "With the same couplings, quantum spins S would have mean-field and Curie–Weiss temperatures (S + 1)/S times as large as these classical ones.", "With a U the couplings and magnons may still be too strong. Classical spins order too low, which can hide that in the temperature.", "The remaining notes are on the crystal's structure and ground state.", "In our tests on five chlorides and bromides, the gap in r²SCAN with a U was up to 1.5 eV too narrow. We have tested no fluoride, whose gap may be several eV too narrow.", "r²SCAN+U+rVV10 can choose the wrong magnetic order, or give one to a crystal that really has none."], "caution": "The crystal's structure or ground state is in some doubt; see the notes after the results.", "structure": {"cell": {"a": 10.604, "b": 8.839, "c": 8.256, "beta": 133.3}, "sites": [["Mn", "4e", 0, -0.0613, 0.25], ["Ge", "8f", 0.1833, 0.4144, 0.2997], ["F", "8f", 0.1113, 0.1303, 0.6283], ["F", "8f", 0.1904, 0.1217, 0.3971], ["F", "8f", 0.2673, 0.3886, 0.9139]], "relaxed_in": "r²SCAN+U+rVV10 (U = 1.7 eV on Mn)", "starting_structure": "a calculated one from the Alexandria database"}, "values": {"neel_temperature_K": 1.5, "mean_field_temperature_K": 2.5, "curie_weiss_temperature_K": -3.1, "model_keeps_the_order": true, "magnon_bandwidth_meV": 0.27, "fastest_magnon_speed_km_per_s": 0.13, "slowest_magnon_speed_km_per_s": 0.08, "mean_spins_with_what_they_induce_μB": {"Mn": 5.0}, "chief_couplings": [{"pair": "Mn–Mn", "distance_Å": 4.27, "neighbours": 2, "spins": "opposed", "J_meV": -0.2}, {"pair": "Mn–Mn", "distance_Å": 5.12, "neighbours": 2, "spins": "opposed", "J_meV": -0.04}, {"pair": "Mn–Mn", "distance_Å": 6.74, "neighbours": 2, "spins": "opposed", "J_meV": -0.13}, {"pair": "Mn–Mn", "distance_Å": 6.9, "neighbours": 4, "spins": "parallel", "J_meV": -0.01}, {"pair": "Mn–Mn", "distance_Å": 7.78, "neighbours": 2, "spins": "parallel", "J_meV": -0.01}]}, "ground_state": {"method": "r²SCAN+U+rVV10", "program": "dft", "energy_above_hull_meV_per_atom": 113, "magnetic_order": "antiferromagnetic"}, "notes_on_the_results": {"notes": ["They are fitted to E = −Σ J e·e over pairs of unit vectors, so a positive J favours parallel spins. There are 7 couplings, out to 8.3 Å, which take in those of longer bonds. Of the couplings, 2 are too small to tell from none, and taken as none. The fit misses the energies by 0.00 meV per spin, where those energies span 0.73 meV per spin.", "All of one atom's couplings add up to: Mn +0.64 meV. In such a sum each counts as positive where it favours this order. In the model, parallel spins lie 0.72 meV per spin above this order, with the structure held.", "In the model this order is stable against every small turn, so no spiral, canting or other order lies lower.", "The remaining notes are on the crystal's structure and ground state.", "The crystal's relaxation moved far from the starting structure.", "Started from a learned potential's guess instead, DFT relaxes the crystal into another form, with space group C2/c and 17.07 Å³ per atom, which is 22 meV per atom lower.", "Another structure of this formula, one built by analogy with a form of MnGe₂O₆, in space group P2_1/c, lies 56 meV per atom below the crystal."]}, "run_times": {"this_property": ["r²SCAN+U+rVV10 single point, 16 runs (spin-polarised): from 8 s (18 atoms, 36 k-points) to 29 s (36 atoms, 3×3×3 k-mesh) on 16 vCPUs, summing to 4.1 min.", "UppASD, classical Heisenberg Monte Carlo temperature scan with the model's ground state and spin waves (2 spins and 12 couplings per cell, supercells of some thousands of spins): 16 s on 16 vCPUs (AMD EPYC).", "Together these used 70 vCPU-minutes."]}}